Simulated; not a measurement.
{"formula": "Cd", "space_group": "P6_3/mmc", "property": "sound speeds, the Debye temperature, and rough estimates of the thermal conductivity", "method": {"name": "Christoffel's equation for sound, starting from the crystal as relaxed in PBEsol", "program": "dft", "run_in": "PBEsol", "by_quantity": ["Debye temperature, longitudinal speed of sound, transverse speed of sound: PBEsol, from the elastic constants"], "in_general": "The elastic constants, from strained cells in the ground state's own method, give the speeds and the Debye temperature. Cahill's model gives the conductivity of a glass, and Slack's formula a rough one for the crystal, with no scattering calculated and the anharmonicity guessed from Poisson's ratio. In our test on 51 measured crystals, with r²SCAN's elastic constants, Slack's was typically off by a factor of 2.6, either way. The ground state's own program gives the stresses. Our own scripts fit the elastic constants to them, and apply the published formulas."}, "values": {"longitudinal_sound_speed_of_a_polycrystal_in_km/s": 3.14, "shear_sound_speed_of_a_polycrystal_in_km/s": 1.59, "Debye_mean_of_the_sound_speeds_in_km/s": 1.75, "highest_sound_speed_in_any_direction_in_km/s": 3.6, "lowest_sound_speed_in_any_direction_in_km/s": 1.39, "acoustic_impedance_of_a_polycrystal_in_MRayl": 28.0, "Debye_temperature_from_the_elastic_constants_in_K": 189, "least_lattice_thermal_conductivity_at_300_K_by_Cahill's_model_in_W/(m_K)": 0.45, "lattice_thermal_conductivity_at_300_K_by_Slack's_formula_in_W/(m_K)": null}, "structure": {"cell": {"a": 2.967, "c": 5.483}, "sites": [["Cd", "2c", "1/3", "2/3", 0.25]], "relaxed_in": "PBEsol", "starting_structure": "a measured one from the Crystallography Open Database"}, "notes_on_the_results": {"notes": ["Sound, from the elastic constants by the DFT code's PBEsol: in a polycrystal 3.14 km/s lengthwise and 1.59 in shear, from a bulk modulus of 57.9 GPa, a shear modulus of 22.6 GPa and a density of 8.93 g/cm³. Its acoustic impedance is 28.0 MRayl.", "The three waves' speeds in km/s are 3.60, 1.89 and 1.47 along a; 2.49, 1.47 and 1.47 along c. Over all directions they range from 1.39 to 3.60.", "Debye temperature: 189 K, from a mean speed of 1.75 km/s, which is over the single crystal's directions and weights the slowest waves most.", "Cahill's model gives 0.45 W/(m K) at 300 K for the conductivity that its lattice would have as a glass, which is roughly the least that it could have.", "In PBEsol it is a metal, whose electrons carry and scatter heat, so Slack's estimate is left out."]}, "run_times": {"this_calculation": ["PBEsol relaxation in a fixed cell for the elastic constants, 2 runs (2 atoms, 10,935 k-points, 1 step): 3 to 4 s each on 4 vCPUs (AMD EPYC).", "PBEsol relaxation in a fixed cell for the elastic constants, 2 runs (2 atoms, 10,935 k-points): 15 s (3 steps) and 24 s (4 steps) on 16 vCPUs.", "Together these used 11 vCPU-minutes."]}}